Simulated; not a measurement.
{"series": "one dangling bond's passivants (at H152, a dangling bond on N, backed by two Si and one Ga) in a stack of Si₃N₄ on the polar faces of Al₀.₂₅Ga₀.₇₅N, by the passivant", "what_changes": "the passivant", "about": "These values are gathered from the members' own records, and the series may have further members that aren't given here. A pair of members is compared in the methods that have both. The methods disagree on it if two put it in opposite orders, each by more than any stated margin, and it's otherwise too close to tell if one is within that margin. Signs are counted likewise. A percentage is null where the mean size is within the margin. Agreement between methods doesn't show that they're right.", "quantities": [{"quantity": "the binding energy against the free atoms or radicals, in eV, with the Fermi level at mid-gap in Al₀.₂₅Ga₀.₇₅N", "methods_and_checks": ["Plane-wave PAW DFT, with waves that fade out about a cutoff of 510 eV and end at 561, the one k-point (¼, ¼, ¼) and 0.01 eV of Gaussian smearing. The meta-GGA r²SCAN and the screened hybrid HSE06 each relaxed all the atoms, at a fixed lattice. The learned potential PET-MAD proposed the forms. Each defect is in its lowest held charge, and a group such as OH is whole unless a note says otherwise. A layer's band edges are calculated apart, in the same functional on a k-mesh, and lined up by the potential at its inner atoms. They are the bulk material's, and lack a thin layer's confinement, though a monolayer's are those of the lone sheet. A crystal's have r²SCAN's shift from spin–orbit coupling, which nothing else has, and a glass's lie in the tails of its bands. Against 10 measured activation energies of H₂'s reaction with dangling bonds and of the H's loss, with zero-point terms, HSE06 was 0.35 eV off on average (16% of their size). That missed our marks, but beat predicting no change between like cases. The others' mean misses were: HISS 0.36 eV (17%), r²SCAN 0.39 eV (18%). At the Si and Ge of a channel, its barriers counted from H₂ in the gas were on average 0.33 eV too low (21%), and its energies to free an H atom 0.48 eV too high (18%). Some of the measured barriers count from H₂ dissolved in the oxide, which could move that first error by 0.1 eV (6%) either way. Those are all in Si, SiGe, SiC or SiO₂, and no other material's, passivant's or step's energy was checked. r²SCAN's anharmonic X–H stretches were on average 2.6% from 12 measured ones, some of them on free surfaces. That failed our check, as it did no better between like cases than predicting no change. Against 10 measured levels of dangling bonds at Si and SiC under SiO₂, HSE06 was 0.58 eV off on average (28% of the gap). That failed our check, as it did no better between like cases than predicting no change. On Si its +1/0 levels were on average 0.31 eV too low (28%), and its 0/−1 levels 0.13 eV too high (12%). On SiC those of a C adatom over a second-layer C, which may not be the measured centre, were 2.01 eV too high (62%). On the hollow site, which was tried afterwards, its +1/0 level was 0.43 eV too low (13%), and its 0/−1 level 0.92 eV too high (28%). Against 46 measured levels of main-group defects in bulk crystals, placed in the middle of such stacks' channels, HSE06 gave a value for 43, and was 0.13 eV off on average (7% of the gap). That missed our marks, but beat predicting no change between like cases. Against 24 measured levels of transition metals placed likewise, HSE06 was 0.18 eV off on average (13% of the gap). That passed our check. Against 9 measured levels in insulators, which are less surely assigned, HSE06 gave a value for 7, and was 0.54 eV off on average (8% of the insulator's calculated gap), mostly too low. That missed our marks, but beat predicting no change between like cases. Against 36 measured valence offsets at insulators, HSE06 was 0.73 eV off on average (36% of their size), mostly too low. That missed our marks, but beat predicting no change between like cases. HSE06's isotropic hyperfine couplings were a median of 22% from 9 measured ones. That missed our marks, but beat predicting no change between like cases. For Si₃N₄ on the polar faces of Al₀.₂₅Ga₀.₇₅N, the HSE06 barrier for holes from Al₀.₂₅Ga₀.₇₅N into amorphous Si₃N₄, at its (0001) face, is 0.83 eV (19% of the latter layer's calculated gap) under one laboratory's measurement. For Si₃N₄ on the polar faces of Al₀.₂₅Ga₀.₇₅N, the HSE06 barrier for electrons from Al₀.₂₅Ga₀.₇₅N into amorphous Si₃N₄, at its (0001) face, is 0.70 eV (94%) over one laboratory's measurement. At the nitride's K centre (a dangling bond on Si with three N behind it), HSE06 had the neutral's spin on that Si, as measured, at 6 of 6 sites, and the measured negative U at 2 of 6 sites (with no value at 1). The mean of its two levels was 1.22 eV too low (27% of the gap). This is no independent check. "], "members": [{"member": "F", "note": "At mid-gap HSE06 has the charge −1 when bare, and −1 with the passivant. The stack was built round an H atom at this site, so a larger passivant may have less room than one that was there as the insulator grew. In HSE06 the passivant isn't only a cap, as it also bonds to other atoms: in charge +2, Ga148. Such a charge's energies aren't those of one bond. In HSE06's charge −1 the passivant has left the defect's own atoms, and bonds to Ga138, Al141 and Ga148. In HSE06's charge −2 the passivant has left the defect's own atoms, and bonds to Ga138, Al141 and Ga148. With the passivant: In HSE06's charge −1 and −2 every held start rebonded, so that the defect left the site at which it was made, or spread into the glass. A level to a charge that stayed includes that rearrangement, which needn't be undone when the carrier returns. With the passivant: In r²SCAN charge 0 lies 0.69 eV lower, by its relaxation alone, once the defect has moved to a site nearby, which isn't counted here. ", "HSE06": 1.14, "HISS": 1.19, "r²SCAN": 1.62}, {"member": "H", "note": "At mid-gap HSE06 has the charge −1 when bare, and 0 with the passivant. ", "HSE06": 4.07, "HISS": 4.16, "r²SCAN": 3.92}], "agreement": {"margin": 0.05, "all methods": {"on_each_member's_sign": {"agree": 2, "disagree": 0}, "on_each_pair's_order": {"agree": 1, "disagree": 0}}, "HISS against HSE06": {"on_each_member's_sign": {"agree": 2, "disagree": 0}, "on_each_pair's_order": {"agree": 1, "disagree": 0}, "mean_difference": 0.07, "mean_absolute_difference_as_percent_of_the_mean_size": 2.7, "mean_absolute_difference_in_changes_between_members_as_percent_of_their_mean_size": 1.4}, "r²SCAN against HSE06": {"on_each_member's_sign": {"agree": 2, "disagree": 0}, "on_each_pair's_order": {"agree": 1, "disagree": 0}, "mean_difference": 0.165, "mean_absolute_difference_as_percent_of_the_mean_size": 12.1, "mean_absolute_difference_in_changes_between_members_as_percent_of_their_mean_size": 21.5}}}, {"quantity": "the energy that passivation takes up, in eV, with atoms exchanged with their elements and the Fermi level at mid-gap in Al₀.₂₅Ga₀.₇₅N", "methods_and_checks": ["Plane-wave PAW DFT, with waves that fade out about a cutoff of 510 eV and end at 561, the one k-point (¼, ¼, ¼) and 0.01 eV of Gaussian smearing. The meta-GGA r²SCAN and the screened hybrid HSE06 each relaxed all the atoms, at a fixed lattice. The learned potential PET-MAD proposed the forms. Each defect is in its lowest held charge, and a group such as OH is whole unless a note says otherwise. A layer's band edges are calculated apart, in the same functional on a k-mesh, and lined up by the potential at its inner atoms. They are the bulk material's, and lack a thin layer's confinement, though a monolayer's are those of the lone sheet. A crystal's have r²SCAN's shift from spin–orbit coupling, which nothing else has, and a glass's lie in the tails of its bands. Against 10 measured activation energies of H₂'s reaction with dangling bonds and of the H's loss, with zero-point terms, HSE06 was 0.35 eV off on average (16% of their size). That missed our marks, but beat predicting no change between like cases. The others' mean misses were: HISS 0.36 eV (17%), r²SCAN 0.39 eV (18%). At the Si and Ge of a channel, its barriers counted from H₂ in the gas were on average 0.33 eV too low (21%), and its energies to free an H atom 0.48 eV too high (18%). Some of the measured barriers count from H₂ dissolved in the oxide, which could move that first error by 0.1 eV (6%) either way. Those are all in Si, SiGe, SiC or SiO₂, and no other material's, passivant's or step's energy was checked. r²SCAN's anharmonic X–H stretches were on average 2.6% from 12 measured ones, some of them on free surfaces. That failed our check, as it did no better between like cases than predicting no change. Against 10 measured levels of dangling bonds at Si and SiC under SiO₂, HSE06 was 0.58 eV off on average (28% of the gap). That failed our check, as it did no better between like cases than predicting no change. On Si its +1/0 levels were on average 0.31 eV too low (28%), and its 0/−1 levels 0.13 eV too high (12%). On SiC those of a C adatom over a second-layer C, which may not be the measured centre, were 2.01 eV too high (62%). On the hollow site, which was tried afterwards, its +1/0 level was 0.43 eV too low (13%), and its 0/−1 level 0.92 eV too high (28%). Against 46 measured levels of main-group defects in bulk crystals, placed in the middle of such stacks' channels, HSE06 gave a value for 43, and was 0.13 eV off on average (7% of the gap). That missed our marks, but beat predicting no change between like cases. Against 24 measured levels of transition metals placed likewise, HSE06 was 0.18 eV off on average (13% of the gap). That passed our check. Against 9 measured levels in insulators, which are less surely assigned, HSE06 gave a value for 7, and was 0.54 eV off on average (8% of the insulator's calculated gap), mostly too low. That missed our marks, but beat predicting no change between like cases. Against 36 measured valence offsets at insulators, HSE06 was 0.73 eV off on average (36% of their size), mostly too low. That missed our marks, but beat predicting no change between like cases. HSE06's isotropic hyperfine couplings were a median of 22% from 9 measured ones. That missed our marks, but beat predicting no change between like cases. For Si₃N₄ on the polar faces of Al₀.₂₅Ga₀.₇₅N, the HSE06 barrier for holes from Al₀.₂₅Ga₀.₇₅N into amorphous Si₃N₄, at its (0001) face, is 0.83 eV (19% of the latter layer's calculated gap) under one laboratory's measurement. For Si₃N₄ on the polar faces of Al₀.₂₅Ga₀.₇₅N, the HSE06 barrier for electrons from Al₀.₂₅Ga₀.₇₅N into amorphous Si₃N₄, at its (0001) face, is 0.70 eV (94%) over one laboratory's measurement. At the nitride's K centre (a dangling bond on Si with three N behind it), HSE06 had the neutral's spin on that Si, as measured, at 6 of 6 sites, and the measured negative U at 2 of 6 sites (with no value at 1). The mean of its two levels was 1.22 eV too low (27% of the gap). This is no independent check. "], "members": [{"member": "F", "note": "At mid-gap HSE06 has the charge −1 when bare, and −1 with the passivant. The stack was built round an H atom at this site, so a larger passivant may have less room than one that was there as the insulator grew. In HSE06 the passivant isn't only a cap, as it also bonds to other atoms: in charge +2, Ga148. Such a charge's energies aren't those of one bond. In HSE06's charge −1 the passivant has left the defect's own atoms, and bonds to Ga138, Al141 and Ga148. In HSE06's charge −2 the passivant has left the defect's own atoms, and bonds to Ga138, Al141 and Ga148. With the passivant: In HSE06's charge −1 and −2 every held start rebonded, so that the defect left the site at which it was made, or spread into the glass. A level to a charge that stayed includes that rearrangement, which needn't be undone when the carrier returns. With the passivant: In r²SCAN charge 0 lies 0.69 eV lower, by its relaxation alone, once the defect has moved to a site nearby, which isn't counted here. ", "HSE06": -0.37, "HISS": -0.54, "r²SCAN": -0.77}, {"member": "H", "note": "At mid-gap HSE06 has the charge −1 when bare, and 0 with the passivant. ", "HSE06": -1.81, "HISS": -1.9, "r²SCAN": -1.58}, {"member": "O in place of the N", "note": "At mid-gap HSE06 has the charge −1 when bare, and 0 with the passivant.", "HSE06": -3.92, "HISS": -4.07, "r²SCAN": -3.78}], "agreement": {"margin": 0.05, "all methods": {"on_each_member's_sign": {"agree": 3, "disagree": 0}, "on_each_pair's_order": {"agree": 3, "disagree": 0}}, "HISS against HSE06": {"on_each_member's_sign": {"agree": 3, "disagree": 0}, "on_each_pair's_order": {"agree": 3, "disagree": 0}, "mean_difference": -0.137, "mean_absolute_difference_as_percent_of_the_mean_size": 6.7, "mean_absolute_difference_in_changes_between_members_as_percent_of_their_mean_size": 2.3}, "r²SCAN against HSE06": {"on_each_member's_sign": {"agree": 3, "disagree": 0}, "on_each_pair's_order": {"agree": 3, "disagree": 0}, "mean_difference": -0.01, "mean_absolute_difference_as_percent_of_the_mean_size": 12.6, "mean_absolute_difference_in_changes_between_members_as_percent_of_their_mean_size": 17.7}}}]}